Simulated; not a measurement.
{"formula": "Pd2Au", "space_group": "I4/mmm", "property": "optical response and colour of a metal", "method": {"name": "r²SCAN", "program": "dft", "known_error": "In our tests on 21 metals, its reflectance near 633 nm missed the measured one by 4 percentage points in the median, but by 19 to 28 in copper, TiN and AuAl₂, and in an earlier test by 38 in VN."}, "notes": ["The spectrum is that of independent particles, without local fields or spin–orbit coupling. The free electrons' damping isn't calculated, but taken as 0.1 eV. The transitions between bands are smeared by 0.1 eV, and their lifetimes, which would smooth peaks and dips, are left out.", "A reflectance is a flat surface's at normal incidence, and the colour is that of its mirror reflection in daylight. They and ε are means over polarisations. The film is free-standing and has that mean ε, and the sunlight is AM1.5G. The sphere is far smaller than the wavelength, and a value for a range is a mean over photon energy.", "r²SCAN puts the filled d bands of Au too high, so any transitions from them begin too low, in a true metal by some tenths of an eV.", "The lowest plasmon is taken as the first energy at which ε₁ rises through zero with an ε₂ under 2, or under 5 if that zero is sharp. The strongest peak of energy loss can lie far higher. Over 8 eV ε₁ often grazes zero, so the plasmon can be many eV wide, and another zero could have counted. Its energy hasn't been tested against measurement."], "values": {"unscreened_plasma_energy_of_free_electrons_eV": 5.9, "least_unscreened_plasma_energy_over_polarisations_eV": 5.65, "polarisation_of_plasmon_and_onset": "none, as they are those of the mean ε", "lowest_plasmon_eV": 22.93, "interband_onset_eV": null, "reflectance_percent": {"450 nm": 57, "550 nm": 64, "633 nm": 67, "650 nm": 67}, "permittivity_at_633_nm": {"ε1": -11, "ε2": 18}, "interband_ε2": {"0.5 eV": 77, "0.75 eV": 53, "1 eV": 40, "1.25 eV": 31, "1.5 eV": 24, "2 eV": 17, "3 eV": 10, "5 eV": 5.0}, "plasmonic_quality_−ε1/ε2_at_633_nm": 0.63, "colour_CIELAB": {"L*": 84, "a*": 0, "b*": 6, "C*": 6}, "sunlight_absorbed_by_an_opaque_piece_percent": 30, "daylight_through_a_10_nm_film_percent": 26, "width_of_hyperbolic_range_eV": 0.0, "absorption_of_a_small_sphere_in_water_um2_per_um3": {"400 to 700 nm": 19, "700 to 1350 nm": 3.8}, "mean_interband_ε2_from_800_to_2500_nm": 43}, "structure": {"cell": {"a": 2.806, "c": 12.017}, "sites": [["Pd", "4e", 0, 0, 0.3302], ["Au", "2a", 0, 0, 0]], "relaxed_in": "r²SCAN", "starting_structure": "a calculated one from the Alexandria database"}, "ground_state": {"method": "r²SCAN", "program": "dft", "energy_above_hull_meV_per_atom": 23, "magnetic_order": "none"}, "notes_on_the_results": {"notes": ["The free electrons' plasma energy is 5.90 eV (6.0 across c and 5.6 along c). The mean ε₁ first rises through zero at 6.90 eV, but with an ε₂ of 3.0 that is too damped to count as a plasmon. With such a loss a zero counts only if its width is under a fifth of its energy, and this one's width is more than that energy. The lowest zero that is sharp, or has little loss, is the plasmon at 22.93 eV.", "The mean ε₂ of the transitions between bands is already over 1 at 0.3 eV, the lowest energy that is looked at, so no onset is given. A clear window, in which it stays under 1 just above the plasmon, is looked for only where the plasmon lies under 5 eV.", "The absorption of a small sphere of it in water has no strong, clear peak between 0.5 and 5 eV, but rises to 98 μm² per μm³ by 5 eV. The sphere's plasmon needs ε₁ near −3.5 and a small ε₂.", "From 6.58 eV to 7.16 eV, ε₁ is negative for one polarisation and positive for another. But to count as hyperbolic it has to be larger in size than ε₂ in both, and no such range is 0.05 eV wide. Within that stretch it comes nearest at 6.79 eV, where ε is −0.24 + 3.1i across c and 0.24 + 3.0i along c.", "The remaining notes are on the crystal's structure and ground state.", "Another structure of this formula, one from Alexandria in space group Immm, lies 10 meV per atom below the crystal."]}, "run_times": {"this_property": ["r²SCAN single point with independent-particle optics (3 atoms, 1,125 k-points, 56 bands, k·p interpolation between the k-points): 44 s on 4 vCPUs (AMD EPYC)."]}}